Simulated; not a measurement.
{"formula": "MgPt4", "space_group": "Imma", "property": "Bader charges", "method": {"name": "r²SCAN, with Bader's analysis of the density", "program": "our DFT code", "known_error": "In our tests on over 100 crystals, our DFT code's and VASP's mean charges of an element differed by 0.01 e in the median, and by about 0.3 e at most, in perchlorates, where our DFT code's match a calculation with all the electrons."}, "notes": ["Sites are numbered by element in the order of the structure's list, and are given only where an element's atoms differ by 0.05 e or more.", "A Bader charge is not an oxidation state: in a salt it's usually smaller, and in an alloy it also counts how the atoms share the space.", "Our own script averages the atoms' charges, and gives any maximum of the density on a bond between two like atoms of a non-metal or metalloid to those atoms.", "Electrons between the atoms, as in an electride, count as an atom's unless the density has a maximum there.", "The values leave out spin–orbit coupling."], "values": {"mean_charges_e": {"Mg": 1.67, "Pt": -0.42}, "charges_of_unlike_sites_e": {"Pt1": -0.45, "Pt2": -0.45, "Pt3": -0.39}, "mean_basin_volumes_Å3": {"Mg": 5.0, "Pt": 18.2}}, "structure": {"cell": {"a": 4.081, "b": 5.485, "c": 13.911}, "sites": [["Mg", "4e", 0, 0.25, 0.3965], ["Pt", "4a", 0, 0, 0], ["Pt", "4e", 0, 0.25, 0.5987], ["Pt", "8h", 0, 0.0036, 0.8082]], "relaxed_in": "r²SCAN", "starting_structure": "a calculated one from the Alexandria database"}, "ground_state": {"method": "r²SCAN", "program": "our DFT code", "energy_above_hull_meV_per_atom": 66, "magnetic_order": "none"}, "run_times": {"this_property": ["Our DFT code, r²SCAN single point with Bader charges (10 atoms, 576 k-points): 32 s on 4 vCPUs (AMD EPYC)."]}}